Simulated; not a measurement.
{"formula": "Ga7AlAs8", "space_group": "F-43m", "property": "a dopant's or impurity's charge states, levels and formation energy", "of": {"defect": "interstitial W"}, "series": ["Guests between the atoms in Ga7AlAs8 (F-43m)", "W between the atoms in different crystals"], "results": {"r²SCAN": {"method": {"name": "r²SCAN supercell at one k-point, searched from several starting structures in PBEsol, corrected for its size, and set against HSE06's band edges, with the energies of the states that are stable or nearly so from a larger supercell of 128 atoms at four k-points", "program": "VASP 6.6.1 for the supercells and the alignment of the band edges, and our DFT code for the host's permittivities, gap in HSE06 and competing phases, with our own scripts for the search, the relaxations and the size correction", "known_error": "As it's run here, against 10 measured levels of interstitials (all in Si or Ge), this method was 0.08 eV off on average, or 7% of the gap (18% at worst), where guessing mid-gap is 27% off. Any that it didn't find in the gap (2) count as at its edge. That passed our mark. As it's run here, against 33 measured levels of 4d and 5d metals on a site (21 in Si or Ge), this method was 0.18 eV off on average, or 14% of the gap (35% at worst), and mostly too high, where guessing mid-gap is 26% off. Any that it didn't find in the gap (5) count as at its edge. That passed our mark. The tests of the method as it's run here weren't blind: the calculation, and our rules for which values count, were refined after results on those cases had been seen, though nothing was fitted to them. Formation energies were checked only for 8 interstitial 3d metals in Si, and were 0.43 eV (16%) from measured ones on average, and mostly too low.", "formation_energies": "They are VASP's, all lowered by 0.04 eV, which is our DFT code's difference from it on single points at a charge of +1, each with its own elements. That is because VASP's PAW files here are lighter."}, "values": {"host_band_gap_in_HSE06_eV": 1.48, "stable_charges": [2, 1, 0], "further_charges_may_be_stable": true, "transition_levels": [{"charges": "+2/+1", "above_valence_band_eV": 0.38, "below_conduction_band_eV": 1.11}, {"charges": "+1/0", "above_valence_band_eV": 0.84, "below_conduction_band_eV": 0.65}], "formation_energy_with_fermi_level_at_valence_band_top_eV": {"+4": 4.69, "+3": 3.74, "+2": 3.69, "+1": 4.07, "0": 4.91}, "formation_energy_with_fermi_level_in_mid_gap_eV": 4.81, "growth_for_these_energies": {"favours_the_defect": "most", "chemical_potentials_from_elements_at_0_K_eV": {"W": 0.0}, "in_equilibrium_with": ["elemental W"]}, "unpaired_electrons": {"+2": 2, "+1": 1, "0": 0}, "capture_of_a_carrier": {"charge_before": 0, "captures": "hole", "zero_phonon_line_eV": 0.84, "relaxation_energy_eV": 0.16, "mean_phonon_energy_meV": 20, "huang_rhys_factor": 7.7, "classical_barrier_to_nonradiative_capture_eV": 0.74, "emission_peak_if_radiative_eV": 0.68, "emission_width_at_300_K_eV": 0.22}}, "bader_charges": {"method": "Bader's partition of r²SCAN's density in our DFT code, on VASP's structures and spins, in units of e. They are usually much smaller than formal charges.", "by_the_cell's_charge": {"+2": {"guest": 0.55, "nearest_neighbours": [{"element": "Ga", "count": 3, "mean_charge": 0.69, "in_the_perfect_crystal": 0.77}, {"element": "Al", "count": 1, "mean_charge": 2.12, "in_the_perfect_crystal": 2.1}, {"element": "As", "count": 6, "mean_charge": -0.92, "in_the_perfect_crystal": -0.94}]}, "+1": {"guest": 0.32, "nearest_neighbours": [{"element": "Ga", "count": 3, "mean_charge": 0.68, "in_the_perfect_crystal": 0.77}, {"element": "Al", "count": 1, "mean_charge": 2.15, "in_the_perfect_crystal": 2.1}, {"element": "As", "count": 6, "mean_charge": -0.93, "in_the_perfect_crystal": -0.94}]}, "0": {"guest": 0.22, "nearest_neighbours": [{"element": "Ga", "count": 3, "mean_charge": 0.67, "in_the_perfect_crystal": 0.77}, {"element": "Al", "count": 1, "mean_charge": 2.16, "in_the_perfect_crystal": 2.1}, {"element": "As", "count": 6, "mean_charge": -0.96, "in_the_perfect_crystal": -0.94}]}}}, "second_code": {"method": "Our DFT code repeated the stable states in r²SCAN as single points on VASP's structures and spins, with its own PAW files and its own energies of the elements. It then searched each for a lower electronic state, with the spin free and the atoms held. The structures, the band edges, any change in a larger supercell and any hydrogen-like estimate are taken from the first calculation, so those aren't checked.", "levels_above_valence_band": {"(+2/+1)": {"VASP_eV": 0.38, "dft_eV": 0.4, "difference_as_percent_of_the_gap": 1.7}, "(+1/0)": {"VASP_eV": 0.84, "dft_eV": 0.86, "difference_as_percent_of_the_gap": 1.5}}, "formation_energy_from_the_elements_in_mid_gap": {"VASP_eV": 4.85, "dft_eV": 4.81, "difference_as_percent": -0.7}, "search_by_charge": {"+2": "It found no state more than 0.05 eV lower.", "+1": "It found no state more than 0.05 eV lower.", "0": "It found no state more than 0.05 eV lower."}}, "g0w0": {"method": "Our DFT code ran G₀W₀ from r²SCAN, without spin–orbit coupling, on the host's own cell, with a k-mesh of 2×2×2, and on the defect's closed shells, with the supercell's 64 sites and one k-point. A closed shell's quasiparticle gives the level with the atoms held, and our own code corrects that for the cell's size, taking its charge as a point. VASP's energy of the relaxation that follows is added where an electron leaves, and subtracted where one arrives. A level that takes several electrons at once is the mean of its steps. These levels weren't converged in the cell's size or checked against measurements, and a d or f level can depend strongly on the functional from which G₀W₀ starts.", "host's_gap_eV": 1.55, "levels": {"(+1/0)": {"r²SCAN's_level_as_percent_of_HSE06's_gap": 56, "G₀W₀'s_level_above_its_valence_band_eV": 0.9, "as_percent_of_its_gap": 58, "steps": [{"from_charge": 0, "to_charge": 1, "G₀W₀'s_level_with_the_atoms_held_eV": 0.74, "r²SCAN's_relaxation_energy_eV": 0.16}]}}}}, "HSE06": {"method": {"name": "HSE06 supercell at one k-point, with the atoms relaxed from where r²SCAN left them after a search in PBEsol, and corrected for its size, with r²SCAN's changes of energy in a larger supercell of 128 atoms at four k-points", "program": "Our DFT code, after the semilocal runs in VASP 6.6.1, with our own scripts for the search, the relaxations and the size correction", "known_error": "As it's run here, against 9 measured levels of interstitials (all in Si or Ge), this method was 0.13 eV off on average, or 12% of the gap (28% at worst), where guessing mid-gap is 26% off. Any that it didn't find in the gap (2) count as at its edge. That missed our pass mark, since it lacked over a fifth of the levels. It gave no value for 1 more. As it's run here, against 33 measured levels of 4d and 5d metals on a site (21 in Si or Ge), this method was 0.12 eV off on average, or 10% of the gap (32% at worst), and mostly too high, where guessing mid-gap is 26% off. Any that it didn't find in the gap (6) count as at its edge. That passed our mark. The tests of the method as it's run here weren't blind: the calculation, and our rules for which values count, were refined after results on those cases had been seen, though nothing was fitted to them."}, "values": {"host_band_gap_eV": 1.48, "stable_charges": [2, 1, 0], "further_charges_may_be_stable": true, "transition_levels": [{"charges": "+2/+1", "above_valence_band_eV": 0.44, "below_conduction_band_eV": 1.04}, {"charges": "+1/0", "above_valence_band_eV": 0.91, "below_conduction_band_eV": 0.57}], "capture_of_a_carrier": {"charge_before": 0, "captures": "hole", "zero_phonon_line_eV": 0.91, "relaxation_energy_eV": 0.17, "mean_phonon_energy_meV": 22, "huang_rhys_factor": 7.4, "classical_barrier_to_nonradiative_capture_eV": 0.85, "emission_peak_if_radiative_eV": 0.75, "emission_width_at_300_K_eV": 0.22}}}, "DD-RSH-CAM": {"method": {"name": "DD-RSH-CAM supercell at one k-point, with the atoms relaxed from where r²SCAN left them after a search in PBEsol, and corrected for its size, with r²SCAN's changes of energy in a larger supercell of 128 atoms at four k-points", "program": "Our DFT code, after the semilocal runs in VASP 6.6.1, with our own scripts for the search, the relaxations and the size correction", "known_error": "As it's run here, against 9 measured levels of interstitials (all in Si or Ge), this method was 0.23 eV off on average, or 20% of the gap (54% at worst), and mostly too high, where guessing mid-gap is 26% off. Any that it didn't find in the gap (2) count as at its edge. That missed our pass mark, since it lacked over a fifth of the levels. It gave no value for 1 more. As it's run here, against 31 measured levels of 4d and 5d metals on a site (21 in Si or Ge), this method was 0.17 eV off on average, or 13% of the gap (32% at worst), and mostly too high, where guessing mid-gap is 25% off. Any that it didn't find in the gap (6) count as at its edge. That passed our mark. It gave no value for 2 more. The tests of the method as it's run here weren't blind: the calculation, and our rules for which values count, were refined after results on those cases had been seen, though nothing was fitted to them."}, "values": {"host_band_gap_eV": 1.71, "stable_charges": [3, 2, 1, 0], "further_charges_may_be_stable": true, "transition_levels": [{"charges": "+3/+2", "above_valence_band_eV": 0.04, "below_conduction_band_eV": 1.67}, {"charges": "+2/+1", "above_valence_band_eV": 0.47, "below_conduction_band_eV": 1.23}, {"charges": "+1/0", "above_valence_band_eV": 0.94, "below_conduction_band_eV": 0.77}], "capture_of_a_carrier": {"charge_before": 0, "captures": "hole", "zero_phonon_line_eV": 0.94, "relaxation_energy_eV": 0.16, "mean_phonon_energy_meV": 22, "huang_rhys_factor": 7.3, "classical_barrier_to_nonradiative_capture_eV": 0.91, "emission_peak_if_radiative_eV": 0.77, "emission_width_at_300_K_eV": 0.22}}}}, "agreement": "The functionals r²SCAN, HSE06 and DD-RSH-CAM agree that this defect can turn positive (a donor level), but not on its charges: in r²SCAN and HSE06 it is stable at a charge of +2, +1 and 0; in DD-RSH-CAM at +3, +2, +1 and 0. A level counts here however deep it is, and needn't dope the crystal. Further charges may be stable in each. Of the levels that can be compared, (+1/0) differs most: r²SCAN, HSE06 and DD-RSH-CAM put it 57%, 61% and 55% of the way up their gaps, and differ by 6% of the gap. These results aren't independent: the hybrids start from r²SCAN's structures and spins, or from each other's, and try no other charge, and r²SCAN takes HSE06's band edges.", "formation_energy_from_the_elements_in_mid_gap": {"about": "The guest comes from its element at 0 K, and any atom that it replaces returns to its own, so no compound limits their chemical potentials. The Fermi level is in the middle of HSE06's gap, and each method has its own lowest charge there. The elements have r²SCAN's structures and magnetic orders in each method, but for weak moments and moves worth under 0.05 eV, and any change that r²SCAN found in a larger supercell is added in each. Unless it's noted otherwise, the r²SCAN and rev-vdW-DF2 values are VASP's, shifted by our DFT code's difference from it on single points in r²SCAN. The HSE06 value comes from the same code and supercells as its levels, with no dispersion forces. The rev-vdW-DF2 value comes from single points in VASP on r²SCAN's structures and spins, at each charge within 0.5 eV of the lowest in r²SCAN. HSE06's and rev-vdW-DF2's formation energies haven't been checked against measurements. HSE06's value rests on elemental W, and a hybrid is poorly suited to a metal with partly filled d bands.", "r²SCAN": {"program": "VASP, shifted towards our DFT code", "charge": 1, "energy_eV": 4.81}, "HSE06": {"program": "our DFT code", "charge": 1, "energy_eV": 4.75, "by_charge_with_fermi_level_at_valence_band_top_eV": {"+2": 3.56, "+1": 4.0, "0": 4.92}}, "rev-vdW-DF2": {"program": "VASP, shifted towards our DFT code", "charge": 1, "energy_eV": 4.74}, "agreement": {"on_the_sign": "they agree", "spread_eV": 0.07, "spread_as_percent_of_the_mean_size": 1}}, "explaining_quantities": {"about": "These are for the first supercell, and the charges that came out stable, except those whose energy is only an estimate. Each functional relaxes from the last one's structure, and stops once it's predicted to gain under 8 meV more (16 in r²SCAN, after its first step), so distances may be a few hundredths of an Å off its own minimum, or still the last one's. One k-point can split bonds that should be equal, by as much as 6% for a soft centre in a narrow gap, and so a splitting of that size doesn't show a real distortion. A guest's move off its site may be false too. Orbitals are Kohn–Sham ones at the supercell's one k-point, which misses the band edges, and count from that functional's own valence-band top with no correction for the cell's charge, so they aren't transition levels. The nearest atoms needn't all be bonded.", "host_band_edges_on_r²SCAN's_structure_with_the_mean_potentials_aligned": {"r²SCAN": {"valence_band_top_eV": 0.0, "conduction_band_bottom_eV": 1.06}, "HSE06": {"valence_band_top_eV": -0.17, "conduction_band_bottom_eV": 1.31}}, "host_static_permittivity_in_r²SCAN_principal_values": [13.1, 13.1, 13.1], "r²SCAN": {"moments_and_shares": "within VASP's atomic spheres", "by_charge": {"+2": {"nearest_atoms_Å": {"Ga": [2.54, 2.66, 2.66], "Al": [2.67], "As": [2.78, 2.79, 2.79, 2.85, 2.86, 2.87]}, "largest_move_of_a_host_atom_Å": 0.22, "the_cell's_moment_μB": 2, "moment_on_the_guest_μB": 1.34, "highest_filled_orbital": {"eV": 0.1, "percent_on_the_guest": 61}, "lowest_empty_orbital": {"eV": 0.71, "percent_on_the_guest": 64}}, "+1": {"nearest_atoms_Å": {"Ga": [2.53, 2.61, 2.62], "Al": [2.62], "As": [2.73, 2.85, 2.85, 2.85, 2.86, 2.9]}, "largest_move_of_a_host_atom_Å": 0.2, "the_cell's_moment_μB": 1, "moment_on_the_guest_μB": 0.65, "highest_filled_orbital": {"eV": 0.41, "percent_on_the_guest": 60}, "lowest_empty_orbital": {"eV": 0.97, "percent_on_the_guest": 59}}, "0": {"nearest_atoms_Å": {"Ga": [2.53, 2.54, 2.54], "Al": [2.64], "As": [2.85, 2.85, 2.85, 2.86, 2.86, 2.86]}, "largest_move_of_a_host_atom_Å": 0.13, "the_cell's_moment_μB": 0, "highest_filled_orbital": {"eV": 0.59, "percent_on_the_guest": 56}, "lowest_empty_orbital": {"eV": 1.56, "percent_on_the_guest": 4}}}}, "HSE06": {"moments_and_shares": "Hirshfeld's and Voronoi's, in our DFT code", "by_charge": {"+2": {"nearest_atoms_Å": {"Ga": [2.56, 2.68, 2.69], "Al": [2.68], "As": [2.77, 2.77, 2.78, 2.83, 2.84, 2.86]}, "largest_move_of_a_host_atom_Å": 0.24, "the_cell's_moment_μB": 2, "moment_on_the_guest_μB": 1.32, "highest_filled_orbital": {"eV": 0.05, "percent_on_the_guest": 42}, "lowest_empty_orbital": {"eV": 1.22, "percent_on_the_guest": 40}}, "+1": {"nearest_atoms_Å": {"Ga": [2.54, 2.63, 2.64], "Al": [2.62], "As": [2.72, 2.84, 2.84, 2.84, 2.85, 2.87]}, "largest_move_of_a_host_atom_Å": 0.21, "the_cell's_moment_μB": 1, "moment_on_the_guest_μB": 0.64, "highest_filled_orbital": {"eV": 0.39, "percent_on_the_guest": 40}, "lowest_empty_orbital": {"eV": 1.46, "percent_on_the_guest": 36}}, "0": {"nearest_atoms_Å": {"Ga": [2.53, 2.56, 2.56], "Al": [2.64], "As": [2.84, 2.84, 2.84, 2.85, 2.85, 2.85]}, "largest_move_of_a_host_atom_Å": 0.14, "the_cell's_moment_μB": 0, "highest_filled_orbital": {"eV": 0.59, "percent_on_the_guest": 37}, "lowest_empty_orbital": {"eV": 1.96, "percent_on_the_guest": 2}}}}, "DD-RSH-CAM": {"moments_and_shares": "Hirshfeld's and Voronoi's, in our DFT code", "by_charge": {"+3": {"nearest_atoms_Å": {"Ga": [2.69, 2.69, 2.71], "Al": [2.71], "As": [2.78, 2.78, 2.78, 2.79, 2.79, 2.79]}, "largest_move_of_a_host_atom_Å": 0.26, "the_cell's_moment_μB": 3, "moment_on_the_guest_μB": 2.02, "highest_filled_orbital": {"eV": -0.31, "percent_on_the_guest": 3}, "lowest_empty_orbital": {"eV": 1.05, "percent_on_the_guest": 41}}, "+2": {"nearest_atoms_Å": {"Ga": [2.57, 2.7, 2.7], "Al": [2.68], "As": [2.76, 2.76, 2.77, 2.83, 2.83, 2.84]}, "largest_move_of_a_host_atom_Å": 0.25, "the_cell's_moment_μB": 2, "moment_on_the_guest_μB": 1.35, "highest_filled_orbital": {"eV": 0.06, "percent_on_the_guest": 42}, "lowest_empty_orbital": {"eV": 1.28, "percent_on_the_guest": 39}}, "+1": {"nearest_atoms_Å": {"Ga": [2.55, 2.64, 2.65], "Al": [2.61], "As": [2.71, 2.83, 2.83, 2.83, 2.84, 2.86]}, "largest_move_of_a_host_atom_Å": 0.22, "the_cell's_moment_μB": 1, "moment_on_the_guest_μB": 0.67, "highest_filled_orbital": {"eV": 0.38, "percent_on_the_guest": 40}, "lowest_empty_orbital": {"eV": 1.51, "percent_on_the_guest": 35}}, "0": {"nearest_atoms_Å": {"Ga": [2.55, 2.57, 2.57], "Al": [2.63], "As": [2.82, 2.83, 2.83, 2.84, 2.84, 2.84]}, "largest_move_of_a_host_atom_Å": 0.14, "the_cell's_moment_μB": 0, "highest_filled_orbital": {"eV": 0.57, "percent_on_the_guest": 38}, "lowest_empty_orbital": {"eV": 2.08, "percent_on_the_guest": 2}}}}}, "structure": {"host": {"relaxed_in": "r²SCAN", "relaxed_by": "our DFT code", "cell": {"a": 11.34}, "sites": [["Ga", "4a", 0, 0, 0], ["Ga", "24g", 0.0002, 0.25, 0.25], ["Al", "4b", 0.5, 0.5, 0.5], ["As", "16e", 0.3751, 0.3751, 0.3751], ["As", "16e", 0.875, 0.875, 0.875]], "starting_structure": "an ordered model of a disordered alloy, made by putting other elements into a structure from the Materials Project or the Crystallography Open Database and relaxing it with the learned potential PET-OMat"}, "defect_in_r²SCAN": {"supercell_vectors_Å": [[0.0, 11.34, 0.0], [-11.34, 0.0, 0.0], [0.0, 0.0, 11.34]], "the_16_nearest_atoms_from_the_guest_by_charge_Å": {"+2": [["Ga", 1.45, 1.51, -1.45], ["Ga", -1.52, -1.51, -1.57], ["Ga", 1.57, -1.51, 1.52], ["Al", -1.53, 1.57, 1.53], ["As", -2.78, 0.01, 0.03], ["As", -0.02, 0.01, 2.79], ["As", -0.02, -2.79, 0.02], ["As", -0.04, -0.02, -2.85], ["As", 2.86, -0.02, 0.04], ["As", -0.06, 2.87, 0.07], ["Ga", 1.42, -4.23, -1.41], ["Ga", -4.24, 1.45, -1.41], ["Ga", 1.41, 1.45, 4.24], ["Ga", -1.45, -4.23, 1.45], ["Ga", 1.43, -1.44, -4.25], ["Ga", -1.45, -1.42, 4.25]], "+1": [["Ga", 1.43, 1.52, -1.43], ["Ga", -1.57, -1.41, -1.53], ["Al", -1.51, 1.52, 1.51], ["Ga", 1.54, -1.42, 1.57], ["As", -0.01, -2.73, 0.02], ["As", 2.84, 0.02, 0.05], ["As", -0.04, 0.02, -2.85], ["As", -0.04, 0.06, 2.85], ["As", -2.86, 0.06, 0.04], ["As", -0.07, 2.9, 0.07], ["Ga", 1.4, -4.19, -1.4], ["Ga", -1.45, -4.16, 1.45], ["Ga", 4.23, -1.39, -1.41], ["Ga", 1.41, -1.39, -4.23], ["Ga", -1.47, 1.48, -4.22], ["Ga", 4.23, 1.47, 1.47]], "0": [["Ga", 1.44, 1.49, -1.44], ["Ga", 1.47, -1.46, 1.48], ["Ga", -1.48, -1.46, -1.47], ["Al", -1.53, 1.52, 1.53], ["As", -0.07, 0.09, 2.84], ["As", -2.85, 0.08, 0.06], ["As", -0.07, 2.85, 0.07], ["As", 2.86, 0.03, 0.01], ["As", -0.01, 0.03, -2.86], ["As", 0.0, -2.86, 0.0], ["Ga", 4.23, -1.42, -1.4], ["Ga", 1.4, -1.42, -4.24], ["Ga", 1.42, -4.24, -1.42], ["Ga", -1.45, -4.23, 1.44], ["Ga", -1.46, 1.44, -4.22], ["Ga", 4.23, 1.44, 1.46]]}}}, "notes": {"on all the methods": ["Charges from +4 to 0 were calculated, in a supercell of 64 atoms whose images lie 11.3 Å apart. There, at one mean-value k-point, away from Γ, VASP relaxed 149 defect structures with PBEsol, and then, with r²SCAN, the best at each charge that the defect held. A relaxation stops, often at its first step in the second functional, once it is predicted to gain under 4 meV more in the first or 8 meV in the second (16 after its first step), and that gain is counted. One that runs out of steps may have up to 50 meV left. The size correction (after Kumagai and Oba) uses a static permittivity of 13.1. Of the structures in PBEsol, 96 began from random places, at charges of +3, +2, +1 and 0. An earlier best structure at each such charge was also relaxed further in PBEsol, towards a tolerance of 0.2 meV. Where PBEsol left other forms near the best there, the lowest few were relaxed in r²SCAN too. Last, two in PBEsol began from the best structure of a nearby charge. That stage found no clearly lower state that is counted. Since the first supercell's size can decide between close structures, one more of them, at a charge of +2, was relaxed in r²SCAN in a larger one too. No clearly lower state came of that.", "Only its likeliest places and some random ones were calculated, so a lower one may have been missed.", "A guest that takes a host atom's site, and leaves that atom between the others, can count as this defect too, but the search often misses such forms. The values aren't compared with those of the two as separate defects, which may cost less.", "Only the nearest neighbours are listed, so longer bonds may be left out.", "Every value leaves out spin–orbit coupling, which in r²SCAN narrows the host's gap by 0.10 eV (10%). It is strong in the 5d shell of W, so any level or spin that involves that shell is less sure.", "The host was relaxed with its symmetry kept. On a coarser k-mesh that both codes took, VASP's gap with the supercell's PAW files differs from our DFT code's in HSE06 by −0.015 eV (−1.0%), and in DD-RSH-CAM by −0.066 eV (−3.8%). The conduction-band bottom is set by our DFT code's gap, so depths below it from VASP's cells would change by as much against VASP's own.", "DD-RSH-CAM's share of exact exchange comes from the electronic permittivity in r²SCAN, and wasn't made self-consistent. Fitted to the screening in the random-phase approximation on r²SCAN's bands, its inverse range is 1.20 Å⁻¹.", "The search can still miss a lower structure. In 91 settled defects of a random sample, twelve further random starting structures at each charge that they held lowered the least energy at some Fermi level by over 0.1 eV in 11, in r²SCAN's first supercell. The median of those falls was 0.4 eV (17% of the gap), and the largest 1.9 eV. Counting unstable charges too, 27 of 424 states fell by over 0.1 eV. This record's search had one more round than was tested there, and how often that still misses a structure wasn't measured.", "To scale any error here, 0.1 eV is 6.7% of this crystal's gap in HSE06. The tests and other runs of ours that the methods' notes cite mostly used earlier builds of the programs."], "on r²SCAN": ["Aligned by the mean electrostatic potential, HSE06's valence-band top lies 0.17 eV below r²SCAN's, and its conduction-band bottom 0.25 eV above r²SCAN's, whose gap is 1.06 eV with the supercell's settings. Unless it is said below, a deep level stays put while those edges move, so its depth changes by that edge's shift.", "With r²SCAN, VASP also relaxed the states that are stable or nearly so in a larger supercell, of 128 atoms whose images lie 16.0 Å apart, and corrected them likewise. That changed their energies by +0.06 eV at +3, +0.10 eV at +2, +0.08 eV at +1 and +0.08 eV at 0. In that cell they and the perfect crystal were last relaxed with four k-points in place of one, which by itself changed their energies by up to 0.04 eV. The results include those changes, while the structures and the relaxation that follows a capture are the first cell's. Any other charge takes the change of the nearest one that was repeated. Counting from the valence-band top, the first cell alone gave (+2/+1) at 0.40 eV; (+1/0) at 0.84 eV.", "At a charge of +2, with two unpaired electrons and 80% of the atoms' spin on one W, it has 3 Ga at 2.54 to 2.66 Å, 1 Al at 2.67 Å and 6 As at 2.78 to 2.87 Å. At a charge of +1, with one unpaired electron and 76% of the atoms' spin on one W, it has 3 Ga at 2.53 to 2.62 Å, 1 Al at 2.62 Å and 6 As at 2.73 to 2.90 Å. At a charge of 0, it has 3 Ga at 2.54 Å, 1 Al at 2.64 Å and 6 As at 2.85 Å.", "At a charge of 0 the defect can capture a hole from the valence-band top, which frees 0.84 eV. The atoms then move, by 2.4 amu^½ Å in mass-weighted distance, and give 0.16 eV to phonons, so the emission peaks at 0.68 eV. Of that relaxation, 0.03 eV is the correction for the cell's size, mostly for the ions' polarisation beyond it. The motion and its forces are only those within the cell. By the forces that set off that motion, the phonons' mean energy is 20 meV, and so the Huang–Rhys factor is 7.7. That makes the band 0.13 eV wide at half its height in the cold, and 0.22 eV at 300 K. The two states' parabolas cross 0.74 eV up, which is the classical barrier to capture without light. Any error in HSE06's gap passes into these energies. Stiff modes rule the phonons' mean energy, so the Huang–Rhys factor is a lower bound. This isn't the light of a transition within W's own d or f shells, which wasn't calculated. In our tests of an earlier version of this method in GaN, emission peaks were 0.15 to 0.9 eV too low, or 4 to 26% of its gap. This capture's relaxation rests on one k-point in the first supercell, and has no usable check on more. ", "Where W has a partly filled d or f shell, its levels are less sure, since r²SCAN misplaces such a shell. No run was made at a negative charge, since the search stops where PBEsol shows no level of the defect's own for more electrons, so such a state isn't ruled out.", "The size correction reaches 2.2 eV in the first supercell, so the energy at a charge of +4 is less sure.", "The chemical potentials rest on energies at 0 K in r²SCAN, by our DFT code, of the elements, the host and any competing phases, each relaxed within its symmetry and searched for lower magnetic states in small cells. Those phases were picked from lists of known and predicted crystals by earlier calculations and learned potentials' estimates, so one may have been missed. Unmeasured cells that seem to be only the host with a little of the guest weren't counted."], "on HSE06": ["Our DFT code then relaxed the perfect cell and five of the defect's structures in HSE06, on the same lattice. The perfect cell's atoms hardly moved. The valence-band top and the gap of 1.48 eV are HSE06's by our DFT code for the crystal's own cell, whose atoms were relaxed likewise, but on a k-mesh and with its symmetry kept. That hardly changed the gap.", "At each structure's end our DFT code searched for a lower electronic state, with the net spin free. The atoms were held in that search, so it can miss a state that is lower only once they have moved. At a charge of +4 it found a state 0.17 eV lower, with a net moment of 2.0 μB, which isn't counted, since a carrier is in a band or a wide orbital there, which gains too much by exchange with itself in so small a cell.", "With r²SCAN, VASP also relaxed the states that are stable or nearly so in a larger supercell, of 128 atoms whose images lie 16.0 Å apart, and corrected them likewise. That changed their energies by +0.06 eV at +3, +0.10 eV at +2, +0.08 eV at +1 and +0.08 eV at 0. In that cell they and the perfect crystal were last relaxed with four k-points in place of one, which by itself changed their energies by up to 0.04 eV. HSE06 wasn't run in that cell, and its energies at those charges are given the same changes. Any other charge takes the change of the nearest one that was repeated.", "As the Fermi level rises through the gap, the defect's charge goes from +2 to +1, then 0. (+2/+1) lies 0.44 eV above the valence-band top and 1.04 eV below the conduction-band bottom. (+1/0) lies 0.91 eV above the valence-band top and 0.57 eV below the conduction-band bottom. No negative state was found to be stable in the gap.", "Counting from the valence-band top, the study from r²SCAN's energies, in the same gap, has (+2/+1) at 0.38 eV; (+1/0) at 0.84 eV.", "At a charge of +2, with two unpaired electrons and 66% of the atoms' spin on one W, it has 3 Ga at 2.56 to 2.69 Å, 1 Al at 2.68 Å and 6 As at 2.77 to 2.86 Å. At a charge of +1, with one unpaired electron and 63% of the atoms' spin on one W, it has 3 Ga at 2.54 to 2.64 Å, 1 Al at 2.62 Å and 6 As at 2.72 to 2.87 Å. At a charge of 0, it has 3 Ga at 2.55 Å, 1 Al at 2.64 Å and 6 As at 2.84 Å.", "The defect's own relaxation in HSE06 gained 0.03 eV at +4, 0.01 eV at +3, 0.01 eV at +2, 0.01 eV at +1 and 0.01 eV at 0.", "At a charge of 0 the defect can capture a hole from the valence-band top, which frees 0.91 eV. The atoms then move, by 2.4 amu^½ Å in mass-weighted distance, and give 0.17 eV to phonons, so the emission peaks at 0.75 eV. Of that relaxation, 0.02 eV is the correction for the cell's size, mostly for the ions' polarisation beyond it. The motion and its forces are only those within the cell. By the forces that set off that motion, the phonons' mean energy is 22 meV, and so the Huang–Rhys factor is 7.4. That makes the band 0.14 eV wide at half its height in the cold, and 0.22 eV at 300 K. The two states' parabolas cross 0.85 eV up, which is the classical barrier to capture without light. Any error in HSE06's gap passes into these energies. Stiff modes rule the phonons' mean energy, so the Huang–Rhys factor is a lower bound. This isn't the light of a transition within W's own d or f shells, which wasn't calculated. This hybrid's light, as it's calculated here, wasn't checked against measurement. This capture's relaxation rests on one k-point in the first supercell, and has no usable check on more. ", "Where W has a partly filled d or f shell, its levels are less sure, since its starting structures and spins come from semilocal functionals, and a hybrid too can misplace such a shell. No run was made at a negative charge, since the search stops where PBEsol shows no level of the defect's own for more electrons, so such a state isn't ruled out."], "on DD-RSH-CAM": ["Our DFT code then relaxed the perfect cell and five of the defect's structures in DD-RSH-CAM, on the same lattice. The perfect cell's atoms moved by up to 0.01 Å, which gained 0.00 eV, and the defect's structures were given the same moves beforehand. The valence-band top and the gap of 1.71 eV are DD-RSH-CAM's by our DFT code for the crystal's own cell, whose atoms were relaxed likewise, but on a k-mesh and with its symmetry kept. That hardly changed the gap. DD-RSH-CAM's share of exact exchange falls from 100% at short range to 9% at long range, which is the inverse of the crystal's electronic permittivity, and is half way between at 0.4 Å.", "At each structure's end our DFT code searched for a lower electronic state, with the net spin free. The atoms were held in that search, so it can miss a state that is lower only once they have moved. At a charge of +4 it found a state 0.27 eV lower, with a net moment of 2.0 μB, which isn't counted, since a carrier is in a band or a wide orbital there, which gains too much by exchange with itself in so small a cell.", "With r²SCAN, VASP also relaxed the states that are stable or nearly so in a larger supercell, of 128 atoms whose images lie 16.0 Å apart, and corrected them likewise. That changed their energies by +0.06 eV at +3, +0.10 eV at +2, +0.08 eV at +1 and +0.08 eV at 0. In that cell they and the perfect crystal were last relaxed with four k-points in place of one, which by itself changed their energies by up to 0.04 eV. DD-RSH-CAM wasn't run in that cell, and its energies at those charges are given the same changes. Any other charge takes the change of the nearest one that was repeated.", "As the Fermi level rises through the gap, the defect's charge goes from +3 to +2, then +1, then 0. (+3/+2) lies 0.04 eV above the valence-band top and 1.67 eV below the conduction-band bottom. (+2/+1) lies 0.47 eV above the valence-band top and 1.23 eV below the conduction-band bottom. (+1/0) lies 0.94 eV above the valence-band top and 0.77 eV below the conduction-band bottom. No negative state was found to be stable in the gap.", "Counting from the valence-band top, the study from r²SCAN's energies, in HSE06's gap of 1.5 eV, has (+2/+1) at 0.38 eV; (+1/0) at 0.84 eV. That puts (+2/+1) 1.11 eV and (+1/0) 0.65 eV below HSE06's conduction-band bottom.", "At a charge of +3, with three unpaired electrons and 67% of the atoms' spin on one W, it has 3 Ga at 2.70 Å, 1 Al at 2.71 Å and 6 As at 2.78 Å. At a charge of +2, with two unpaired electrons and 68% of the atoms' spin on one W, it has 3 Ga at 2.57 to 2.70 Å, 1 Al at 2.68 Å and 6 As at 2.76 to 2.84 Å. At a charge of +1, with one unpaired electron and 65% of the atoms' spin on one W, it has 3 Ga at 2.55 to 2.65 Å, 1 Al at 2.61 Å and 6 As at 2.71 to 2.86 Å. At a charge of 0, it has 3 Ga at 2.56 Å, 1 Al at 2.63 Å and 6 As at 2.83 Å.", "The defect's own relaxation in DD-RSH-CAM gained 0.04 eV at +4, 0.03 eV at +3, 0.02 eV at +2, 0.02 eV at +1 and 0.02 eV at 0.", "At a charge of 0 the defect can capture a hole from the valence-band top, which frees 0.94 eV. The atoms then move, by 2.4 amu^½ Å in mass-weighted distance, and give 0.16 eV to phonons, so the emission peaks at 0.77 eV. Of that relaxation, 0.02 eV is the correction for the cell's size, mostly for the ions' polarisation beyond it. The motion and its forces are only those within the cell. By the forces that set off that motion, the phonons' mean energy is 22 meV, and so the Huang–Rhys factor is 7.3. That makes the band 0.14 eV wide at half its height in the cold, and 0.22 eV at 300 K. The two states' parabolas cross 0.91 eV up, which is the classical barrier to capture without light. Any error in DD-RSH-CAM's gap passes into these energies. Stiff modes rule the phonons' mean energy, so the Huang–Rhys factor is a lower bound. This isn't the light of a transition within W's own d or f shells, which wasn't calculated. This hybrid's light, as it's calculated here, wasn't checked against measurement. This capture's relaxation rests on one k-point in the first supercell, and has no usable check on more. ", "Where W has a partly filled d or f shell, its levels are less sure, since its starting structures and spins come from semilocal functionals, and a hybrid too can misplace such a shell. No run was made at a negative charge, since the search stops where PBEsol shows no level of the defect's own for more electrons, so such a state isn't ruled out. That near the valence-band top, and at so high a charge, (+3/+2) may not lie in the gap at all, given the error of the correction for the cell's size."]}, "run_times": ["HSE06 single point, with a search for lower states, in our DFT code, 2 runs (64 to 65 atoms): 681 to 2,518 s each on 8 vCPUs (Intel Xeon).", "HSE06 relaxation, with a search for lower states, in our DFT code, 6 runs (64 to 65 atoms): 155 to 1,838 s each on 8 vCPUs (AMD EPYC, Intel Xeon).", "HSE06 band edges of the host in our DFT code, 2 runs (16 atoms): 21 to 26 s each on 16 vCPUs (AMD EPYC).", "HSE06 relaxation of the host's own cell in our DFT code (16 atoms): 37 s on 16 vCPUs (Intel Xeon).", "DD-RSH-CAM single point, with a search for lower states, in our DFT code, 2 runs (64 to 65 atoms): 971 to 6,258 s each on 8 vCPUs (Intel Xeon).", "DD-RSH-CAM relaxation, with a search for lower states, in our DFT code, 6 runs (64 to 65 atoms): 613 to 2,206 s each on 8 vCPUs (AMD EPYC, Intel Xeon).", "DD-RSH-CAM band edges of the host in our DFT code, 2 runs (16 atoms): 25 to 32 s each on 16 vCPUs (AMD EPYC).", "DD-RSH-CAM relaxation of the host's own cell in our DFT code (16 atoms): 61 s on 8 vCPUs (AMD EPYC).", "HSE06 single point of a reference in our DFT code (1 atoms): 14 s on 8 vCPUs (AMD EPYC).", "r²SCAN single point, with a search for lower states, in our DFT code, 4 runs (64 to 65 atoms): 52 to 304 s each on 8 vCPUs (AMD EPYC, Intel Xeon).", "r²SCAN single point of a reference in our DFT code (1 atoms): 4 s on 8 vCPUs (AMD EPYC).", "G₀W₀ of the host in our DFT code (16 atoms): 36 s on 16 vCPUs (Intel Xeon).", "G₀W₀ of a doped supercell in our DFT code (65 atoms): 200 s on 16 vCPUs (Intel Xeon)."]}